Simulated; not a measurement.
{"formula": "Rb2CeCu3F12", "space_group": "R-3m", "property": "relaxed structure and formation energy", "method": {"name": "r²SCAN+U (U = 3 eV on Cu)", "program": "dft", "known_error": "On oxides, oxysalts and halides of mono- and divalent Cu in our tests, each left out of the fit of its elements' energies, it missed measured formation enthalpies by 0.02 eV per atom on average."}, "notes": ["A learned potential took the relaxation's first steps, and DFT finished it. No distortion of lower symmetry was looked for, except any that an order of spins or orbitals brings, so the crystal may be unstable against one.", "The hull is built from a list of measured and predicted phases of these elements, in the same method. Most of those were relaxed by a learned potential and then loosely by DFT, which in a few left the potential's cell as it was.", "The energies of the metals with a U, and of O₂, F₂ and Cl₂, each have a shift that is fitted to measured formation enthalpies.", "A label such as F1 counts that element's sites, in the structure's order.", "The formation energy is relative to bcc Rb, fcc Ce, Cu's fitted energy and F₂'s fitted energy.", "Our list of phases has no other structure of this formula, so none was compared.", "In our tests on five chlorides and bromides, the gap in r²SCAN with a U was up to 1.5 eV too narrow. We have tested no fluoride, whose gap may be several eV too narrow.", "r²SCAN+U can choose the wrong magnetic order, or give one to a crystal that really has none."], "caution": "Some of these results are doubtful; see the notes after them.", "values": {"formation_energy_eV_per_atom": -2.721, "energy_above_hull_meV_per_atom": 51, "band_gap_eV": 1.67, "gap_is_direct": true, "least_direct_gap_eV": 1.67, "density_g_per_cm3": 4.22, "volume_Å3_per_atom": 15.97, "magnetic_order": "ferrimagnetic", "kind_of_order_is_decided_in_this_method": true, "net_moment_μB_per_formula_unit": 1.0, "dimensions_of_bonding": 3, "is_polar": false, "nearest_neighbours_Å": {"Cu–F": 1.9, "Ce–F": 2.19, "Rb–F": 3.01}, "neighbours": {"Rb": "15 F at 3.01 to 3.60 Å", "Ce": "6 F at 2.19 Å", "Cu": "6 F (4 at 1.90 and 2 at 2.28 Å) [CuF₆ octahedron, uneven bonds, angles 82 to 98°]", "F1": "2 Cu at 1.90 Å (142° apart) and 2 Rb at 3.14 and 3.39 Å", "F2": "1 Ce at 2.19 Å, 1 Cu at 2.28 Å and 3 Rb (1 at 3.01 and 2 at 3.60 Å)"}, "shortest_distances_of_other_pairs_Å": {"Cu–Cu": 3.59, "Ce–Cu": 3.82}, "lowest_mixture_of_other_formulas": [{"formula": "RbCeF5", "space_group": "C2/c", "share_of_atoms": 0.389, "formation_energy_eV_per_atom": -3.801, "structure_is_by_analogy": true}, {"formula": "CuF2", "space_group": "P2_1/c", "share_of_atoms": 0.333, "formation_energy_eV_per_atom": -1.878, "structure_is_from": "the Materials Project"}, {"formula": "RbCuF3", "space_group": "I4/mcm", "share_of_atoms": 0.278, "formation_energy_eV_per_atom": -2.406, "structure_is_from": "the Materials Project"}], "energy_above_that_mixture_meV_per_atom": 51}, "structure": {"cell": {"a": 7.186, "c": 19.281}, "sites": [["Rb", "6c", 0, 0, 0.3934], ["Ce", "3a", 0, 0, 0], ["Cu", "9d", 0.5, 0, 0.5], ["F", "18h", 0.1297, 0.8703, 0.1563], ["F", "18h", 0.1594, 0.8406, 0.9516]], "relaxed_in": "r²SCAN+U (U = 3 eV on Cu)", "before_relaxation": {"source": "a calculated one from the Alexandria database", "space_group": "R-3m", "cell": {"a": 7.328, "c": 19.696}, "sites": [["Rb", "6c", 0, 0, 0.3959], ["Ce", "3a", 0, 0, 0], ["Cu", "9d", 0.5, 0, 0.5], ["F", "18h", 0.1318, 0.8682, 0.1681], ["F", "18h", 0.1527, 0.8473, 0.9482]]}}, "notes_on_the_results": {"notes": ["Through its 6 F, Ce shares corners with 6 Cu. Through its 6 F, Cu shares corners with 2 Ce and 4 Cu (Cu–F–Cu 142°). That count leaves out Rb.", "In its magnetic order, a distortion shifts atoms by up to 0.02 Å, which is averaged out in the structure that is given.", "Occupations of the d shells' natural orbitals, out of 1 for each spin, with U = 3 eV on Cu: Cu, majority 1.00 × 2, 0.99 × 3 and minority 1.00 × 2, 0.99, 0.98, 0.21.", "The electrons with a U may settle in several states, and this is the lowest that a search found in this cell.", "The band gap is direct, at Γ. Both edges of the gap belong to the minority spin."]}, "run_times": {"relaxation_and_ground_state": ["The learned potential PET-MAD, first guess at the structure, which DFT may not use (18 atoms): 16 s on 4 vCPUs (AMD EPYC).", "r²SCAN+U single point, 8 runs (18 atoms): from 18 s (50 k-points, light settings) to 69 s (50 k-points, spin-polarised) on 4 vCPUs (Intel Xeon), summing to 5.2 min.", "r²SCAN+U single point, 9 runs (spin-polarised): from 12 s (36 atoms, 25 k-points, light settings) to 6.5 min (36 atoms, 100 k-points) on 16 vCPUs (Intel Xeon), summing to 12 min.", "r²SCAN+U search for the lowest filling of the orbitals, 2 runs (18 atoms, 2×2×2 k-mesh, spin-polarised, light settings): 22 to 43 s each on 4 vCPUs (Intel Xeon).", "r²SCAN+U relaxation, 3 runs (spin-polarised): from 1.9 min (18 atoms, 50 k-points, 5 steps) to 2.8 min (36 atoms, 18 k-points, 5 steps) on 16 vCPUs (Intel Xeon), summing to 7.3 min.", "r²SCAN+U single point with band energies, 2 runs (18 atoms, 200 k-points, spin-polarised): 65 s (bands at 5 k-points) and 66 s (bands at 84 k-points) on 16 vCPUs (Intel Xeon).", "Together these used 6.2 vCPU-hours."]}}